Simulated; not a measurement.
{"series": "Ions by the loss of OMe from Al(OMe)ₙ, in the gas", "what_changes": "the number of OMe ligands, n", "about": "These values are gathered from the members' own records, and the series may have further members that aren't given here. A pair of members is compared in the methods that have both. The methods disagree on it if two put it in opposite orders, each by more than any stated margin, and it's otherwise too close to tell if one is within that margin. Signs are counted likewise. A percentage is null where the mean size is within the margin. Agreement between methods doesn't show that they're right.", "quantities": [{"quantity": "the threshold at 0 K of dissociative attachment, with the electron on what is lost, in eV", "methods_and_checks": ["A threshold is the least energy that an electron has to bring for the parts at rest, with no barrier or resonance calculated, and a negative one means that the step gives out energy. Single points in PySCF, in a triple-zeta basis with diffuse functions (quadruple zeta for CCSD(T)), on ωB97X-D3(BJ) structures, with a shared spin–orbit shift and, unless the value is vertical, zero-point energy. A member may never have been made. Each ion has the lowest form that any start reached. Other isomers weren't searched for, and may lie lower. Thresholds of attachment aren't checked against measurements."], "members": [{"member": "e⁻ + Al(OMe) → Al + OCH3⁻", "ωB97M-V": 3.61, "PBE0-D3(BJ)": 3.41, "r²SCAN-D4": 3.42, "B2GP-PLYP-D3(BJ)": 3.55, "CCSD(T)": 3.55}, {"member": "e⁻ + Al(OMe)2 → Al(OMe) + OCH3⁻", "ωB97M-V": 1.01, "PBE0-D3(BJ)": 1.26, "r²SCAN-D4": 1.4, "B2GP-PLYP-D3(BJ)": 1.27, "CCSD(T)": 1.19}, {"member": "e⁻ + Al(OMe)3 → Al(OMe)2 + OCH3⁻", "ωB97M-V": 3.47, "PBE0-D3(BJ)": 3.21, "r²SCAN-D4": 3.19, "B2GP-PLYP-D3(BJ)": 3.39, "CCSD(T)": 3.43}], "agreement": {"margin": 0.05, "all methods": {"on_each_member's_sign": {"agree": 3, "disagree": 0}, "on_each_pair's_order": {"agree": 3, "disagree": 0}}, "PBE0-D3(BJ) against ωB97M-V": {"on_each_member's_sign": {"agree": 3, "disagree": 0}, "on_each_pair's_order": {"agree": 3, "disagree": 0}, "mean_difference": -0.07, "mean_absolute_difference_as_percent_of_the_mean_size": 8.8, "mean_absolute_difference_in_changes_between_members_as_percent_of_their_mean_size": 19.6}, "r²SCAN-D4 against ωB97M-V": {"on_each_member's_sign": {"agree": 3, "disagree": 0}, "on_each_pair's_order": {"agree": 3, "disagree": 0}, "mean_difference": -0.0267, "mean_absolute_difference_as_percent_of_the_mean_size": 10.6, "mean_absolute_difference_in_changes_between_members_as_percent_of_their_mean_size": 25.8}, "B2GP-PLYP-D3(BJ) against ωB97M-V": {"on_each_member's_sign": {"agree": 3, "disagree": 0}, "on_each_pair's_order": {"agree": 3, "disagree": 0}, "mean_difference": 0.04, "mean_absolute_difference_as_percent_of_the_mean_size": 4.9, "mean_absolute_difference_in_changes_between_members_as_percent_of_their_mean_size": 13.1}, "CCSD(T) against ωB97M-V": {"on_each_member's_sign": {"agree": 3, "disagree": 0}, "on_each_pair's_order": {"agree": 3, "disagree": 0}, "mean_difference": 0.0267, "mean_absolute_difference_as_percent_of_the_mean_size": 3.5, "mean_absolute_difference_in_changes_between_members_as_percent_of_their_mean_size": 9.2}}}, {"quantity": "the threshold at 0 K of dissociative ionisation, in eV", "methods_and_checks": ["A threshold is the least energy that an electron has to bring for the parts at rest, with no barrier or resonance calculated, and a negative one means that the step gives out energy. Single points in PySCF, in a triple-zeta basis with diffuse functions (quadruple zeta for CCSD(T)), on ωB97X-D3(BJ) structures, with a shared spin–orbit shift and, unless the value is vertical, zero-point energy. A member may never have been made. Each ion has the lowest form that any start reached. Other isomers weren't searched for, and may lie lower. The check that follows covers only the members that are marked as within it. On 16 measured thresholds of dissociative ionisation (of halomethanes, three hydrides and three carbonyls), ωB97M-V is off by a mean of 0.25 eV (2.1%), which passes the limit of 3% that was set beforehand, as do its trends."], "members": [{"member": "e⁻ + Al(OMe) → Al⁺ + OCH3 + 2 e⁻", "ωB97M-V": 10.73, "PBE0-D3(BJ)": 10.87, "r²SCAN-D4": 10.96, "B2GP-PLYP-D3(BJ)": 10.93, "CCSD(T)": 11.06}, {"member": "e⁻ + Al(OMe)2 → Al(OMe)⁺ + OCH3 + 2 e⁻", "ωB97M-V": 11.31, "PBE0-D3(BJ)": 11.31, "r²SCAN-D4": 11.29, "B2GP-PLYP-D3(BJ)": 11.39, "CCSD(T)": 11.48}, {"member": "e⁻ + Al(OMe)3 → Al(OMe)2⁺ + OCH3 + 2 e⁻", "ωB97M-V": 11.64, "PBE0-D3(BJ)": 11.54, "r²SCAN-D4": 11.56, "B2GP-PLYP-D3(BJ)": 11.65, "CCSD(T)": 11.77}], "agreement": {"margin": 0.05, "all methods": {"on_each_member's_sign": {"agree": 3, "disagree": 0}, "on_each_pair's_order": {"agree": 3, "disagree": 0}}, "PBE0-D3(BJ) against ωB97M-V": {"on_each_member's_sign": {"agree": 3, "disagree": 0}, "on_each_pair's_order": {"agree": 3, "disagree": 0}, "mean_difference": 0.0133, "mean_absolute_difference_as_percent_of_the_mean_size": 0.7, "mean_absolute_difference_in_changes_between_members_as_percent_of_their_mean_size": 26.4}, "r²SCAN-D4 against ωB97M-V": {"on_each_member's_sign": {"agree": 3, "disagree": 0}, "on_each_pair's_order": {"agree": 3, "disagree": 0}, "mean_difference": 0.0433, "mean_absolute_difference_as_percent_of_the_mean_size": 1.0, "mean_absolute_difference_in_changes_between_members_as_percent_of_their_mean_size": 34.1}, "B2GP-PLYP-D3(BJ) against ωB97M-V": {"on_each_member's_sign": {"agree": 3, "disagree": 0}, "on_each_pair's_order": {"agree": 3, "disagree": 0}, "mean_difference": 0.0967, "mean_absolute_difference_as_percent_of_the_mean_size": 0.9, "mean_absolute_difference_in_changes_between_members_as_percent_of_their_mean_size": 20.9}, "CCSD(T) against ωB97M-V": {"on_each_member's_sign": {"agree": 3, "disagree": 0}, "on_each_pair's_order": {"agree": 3, "disagree": 0}, "mean_difference": 0.21, "mean_absolute_difference_as_percent_of_the_mean_size": 1.9, "mean_absolute_difference_in_changes_between_members_as_percent_of_their_mean_size": 22.0}}}, {"quantity": "the threshold at 0 K of dissociative attachment, with the electron on what remains, in eV", "methods_and_checks": ["A threshold is the least energy that an electron has to bring for the parts at rest, with no barrier or resonance calculated, and a negative one means that the step gives out energy. Single points in PySCF, in a triple-zeta basis with diffuse functions (quadruple zeta for CCSD(T)), on ωB97X-D3(BJ) structures, with a shared spin–orbit shift and, unless the value is vertical, zero-point energy. A member may never have been made. Each ion has the lowest form that any start reached. Other isomers weren't searched for, and may lie lower. Thresholds of attachment aren't checked against measurements."], "members": [{"member": "e⁻ + Al(OMe) → Al⁻ + OCH3", "ωB97M-V": 4.75, "PBE0-D3(BJ)": 4.28, "r²SCAN-D4": 4.22, "B2GP-PLYP-D3(BJ)": 4.75, "CCSD(T)": 4.66}, {"member": "e⁻ + Al(OMe)3 → Al(OMe)2⁻ + OCH3", "ωB97M-V": 3.34, "PBE0-D3(BJ)": 3.18, "r²SCAN-D4": 3.25, "B2GP-PLYP-D3(BJ)": 3.52, "CCSD(T)": 3.45}], "agreement": {"margin": 0.05, "all methods": {"on_each_member's_sign": {"agree": 2, "disagree": 0}, "on_each_pair's_order": {"agree": 1, "disagree": 0}}, "PBE0-D3(BJ) against ωB97M-V": {"on_each_member's_sign": {"agree": 2, "disagree": 0}, "on_each_pair's_order": {"agree": 1, "disagree": 0}, "mean_difference": -0.315, "mean_absolute_difference_as_percent_of_the_mean_size": 7.8, "mean_absolute_difference_in_changes_between_members_as_percent_of_their_mean_size": 22.0}, "r²SCAN-D4 against ωB97M-V": {"on_each_member's_sign": {"agree": 2, "disagree": 0}, "on_each_pair's_order": {"agree": 1, "disagree": 0}, "mean_difference": -0.31, "mean_absolute_difference_as_percent_of_the_mean_size": 7.7, "mean_absolute_difference_in_changes_between_members_as_percent_of_their_mean_size": 31.2}, "B2GP-PLYP-D3(BJ) against ωB97M-V": {"on_each_member's_sign": {"agree": 2, "disagree": 0}, "on_each_pair's_order": {"agree": 1, "disagree": 0}, "mean_difference": 0.09, "mean_absolute_difference_as_percent_of_the_mean_size": 2.2, "mean_absolute_difference_in_changes_between_members_as_percent_of_their_mean_size": 12.8}, "CCSD(T) against ωB97M-V": {"on_each_member's_sign": {"agree": 2, "disagree": 0}, "on_each_pair's_order": {"agree": 1, "disagree": 0}, "mean_difference": 0.01, "mean_absolute_difference_as_percent_of_the_mean_size": 2.5, "mean_absolute_difference_in_changes_between_members_as_percent_of_their_mean_size": 14.2}}}]}